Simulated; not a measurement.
{"formula": "C13H19NO4S", "space_group": "P2_1", "property": "relaxed structure and formation energy", "method": {"name": "r²SCAN+rVV10", "program": "dft", "known_error": "On molecular and organic crystals with hydrogen in our tests, none with a Hubbard U, it put 14 formation energies 0.1 eV per atom below their measured enthalpies, and made volumes 5% too small, on average. Its competing phases and elements may have used any of our builds. Put on one zero, their energies agreed within 0.13 meV per atom in nine of ten, but about one magnetic run in fifty ended in another state."}, "notes": ["The hull is built from a list of measured and predicted phases of these elements, in the same method. Most of those were relaxed by a learned potential and then loosely by DFT, which in a few left the potential's cell as it was.", "The formation energy leaves out zero-point energy, which matters with so much hydrogen.", "The cohesive energy is relative to free atoms, and not to free molecules.", "An organic compound can lie far above the hull and still keep, since its bonds change only over high barriers.", "The groups are judged by their atoms' distances, and leave out bonds to metals.", "A label such as C1 counts that element's sites, in the structure's order.", "The formation energy is relative to graphite, H₂ molecules, O₂ molecules, N₂ molecules and orthorhombic S₈.", "Our list of phases has no other structure of this formula, so none was compared.", "In a crystal of molecules, the gap in r²SCAN+rVV10 was typically 35 to 45% narrower than by G₀W₀ in our tests."], "structure": {"cell": {"a": 7.503, "b": 6.859, "c": 12.136, "beta": 97.77}, "sites": [["C", "2a", 0.0277, 0.0103, 0.3266], ["C", "2a", 0.062, 0.8146, 0.1575], ["C", "2a", 0.0888, 0.0135, 0.2126], ["C", "2a", 0.1115, 0.0978, 0.6431], ["C", "2a", 0.1849, 0.2572, 0.7295], ["C", "2a", 0.277, 0, 0.6113], ["C", "2a", 0.3054, 0.8546, 0.8077], ["C", "2a", 0.3793, 0.1587, 0.5521], ["C", "2a", 0.3892, 0.2088, 0.7488], ["C", "2a", 0.392, 0.9833, 0.7272], ["C", "2a", 0.4199, 0.4026, 0.2785], ["C", "2a", 0.4688, 0.2895, 0.6483], ["C", "2a", 0.4653, 0.2844, 0.8628], ["H", "2a", 0.013, 0.1224, 0.16], ["H", "2a", 0.0268, 0.1562, 0.3625], ["H", "2a", 0.0825, 0.8196, 0.0702], ["H", "2a", 0.1144, 0.9167, 0.3842], ["H", "2a", 0.1547, 0.706, 0.1988], ["H", "2a", 0.1672, 0.8947, 0.8159], ["H", "2a", 0.2302, 0.0548, 0.22], ["H", "2a", 0.2487, 0.8648, 0.5648], ["H", "2a", 0.2885, 0.2418, 0.4918], ["H", "2a", 0.305, 0.704, 0.779], ["H", "2a", 0.3451, 0.4772, 0.3368], ["H", "2a", 0.3402, 0.4059, 0.1962], ["H", "2a", 0.3819, 0.8601, 0.8908], ["H", "2a", 0.3852, 0.7745, 0.3399], ["H", "2a", 0.4357, 0.4429, 0.6354], ["H", "2a", 0.4327, 0.2499, 0.3039], ["H", "2a", 0.4325, 0.6908, 0.0916], ["H", "2a", 0.4791, 0.0884, 0.5079], ["H", "2a", 0.4842, 0.9335, 0.1386], ["O", "2a", 0.0451, 0.5666, 0.3909], ["O", "2a", 0.1549, 0.4431, 0.6795], ["O", "2a", 0.2547, 0.4879, 0.9844], ["O", "2a", 0.288, 0.1384, 0.022], ["N", "2a", 0.121, 0.2426, 0.8356], ["S", "2a", 0.2796, 0.2941, 0.9417]], "relaxed_in": "r²SCAN+rVV10", "before_relaxation": {"source": "a measured one from the Crystallography Open Database", "space_group": "P2_1", "cell": {"a": 7.697, "b": 6.995, "c": 12.285, "beta": 98.14}, "sites": [["C", "2a", 0.0257, 0, 0.3213], ["C", "2a", 0.0537, 0.8087, 0.1538], ["C", "2a", 0.0817, 0.0013, 0.2078], ["C", "2a", 0.1121, 0.096, 0.6468], ["C", "2a", 0.1845, 0.2522, 0.7321], ["C", "2a", 0.2724, 0.004, 0.6125], ["C", "2a", 0.3044, 0.8555, 0.806], ["C", "2a", 0.3696, 0.1593, 0.5541], ["C", "2a", 0.3848, 0.2052, 0.7494], ["C", "2a", 0.3876, 0.9848, 0.727], ["C", "2a", 0.4278, 0.4065, 0.2798], ["C", "2a", 0.4598, 0.2853, 0.6496], ["C", "2a", 0.4614, 0.2777, 0.8629], ["H", "2a", 0.011, 0.1006, 0.1662], ["H", "2a", 0.037, 0.1256, 0.3576], ["H", "2a", 0.067, 0.8046, 0.0802], ["H", "2a", 0.105, 0.9176, 0.376], ["H", "2a", 0.127, 0.7066, 0.1878], ["H", "2a", 0.172, 0.8946, 0.8136], ["H", "2a", 0.203, 0.0326, 0.2151], ["H", "2a", 0.243, 0.8866, 0.571], ["H", "2a", 0.284, 0.2336, 0.4995], ["H", "2a", 0.311, 0.7086, 0.777], ["H", "2a", 0.358, 0.4826, 0.327], ["H", "2a", 0.361, 0.4206, 0.2087], ["H", "2a", 0.369, 0.8686, 0.8813], ["H", "2a", 0.419, 0.7726, 0.3388], ["H", "2a", 0.43, 0.4156, 0.6447], ["H", "2a", 0.431, 0.2776, 0.296], ["H", "2a", 0.448, 0.6886, 0.1044], ["H", "2a", 0.457, 0.1006, 0.512], ["H", "2a", 0.498, 0.9006, 0.141], ["O", "2a", 0.041, 0.5618, 0.384], ["O", "2a", 0.154, 0.4354, 0.6839], ["O", "2a", 0.2606, 0.4781, 0.9826], ["O", "2a", 0.2921, 0.1378, 0.0215], ["N", "2a", 0.1251, 0.236, 0.8379], ["S", "2a", 0.2824, 0.2882, 0.9412]]}}, "values": {"formation_energy_eV_per_atom": -0.255, "energy_above_hull_meV_per_atom": 197, "cohesive_energy_eV_per_atom": 4.57, "band_gap_eV": 3.59, "gap_is_direct": true, "least_direct_gap_eV": 3.59, "density_g_per_cm3": 1.53, "volume_Å3_per_atom": 8.14, "magnetic_order": "none", "covalent_groups_of_non_metals_per_formula_unit": {"C13H19NO4S": 1}, "dimensions_of_bonding": 0, "is_polar": true, "nearest_neighbours_Å": {"C–H": 1.09, "C–O": 1.21, "C–N": 1.44, "O–S": 1.44, "C–C": 1.51}, "neighbours": {"C1": "2 H at 1.09 and 1.10 Å (109° apart), 1 O at 1.44 Å and 1 C at 1.52 Å (O–C–C 111°)", "C2": "2 H at 1.09 Å (108° apart), 1 N at 1.47 Å and 1 C at 1.52 Å (N–C–C 110°)", "C3, C8 and C12": "2 H at 1.09 Å (107 to 108° apart) and 2 C at 1.52 to 1.56 Å (C–C–C 102 to 110°)", "C4": "1 O at 1.21 Å and 2 C at 1.51 and 1.56 Å", "C5": "1 O at 1.42 Å, 1 N at 1.44 Å and 2 C at 1.56 Å", "C6": "1 H at 1.09 Å and 3 C (1 at 1.51, 1 at 1.55 and 1 at 1.56 Å)", "C7 and C11": "3 H at 1.09 Å and 1 C at 1.53 Å", "C9 and C10": "4 C at 1.52 to 1.57 Å", "C13": "2 H at 1.09 Å (110° apart), 1 C at 1.52 Å and 1 S at 1.80 Å (C–C–S 106°)", "H1, H2, H3, H4, H5, H6, H7, H8, H9, H10, H11, H12, H13, H14, H15, H16, H17, H18 and H19": "1 C at 1.09 to 1.10 Å", "O1": "1 C at 1.21 Å", "O2": "2 C at 1.42 and 1.44 Å (114° apart)", "O3 and O4": "1 S at 1.44 to 1.45 Å", "N": "2 C at 1.44 and 1.47 Å (117° apart) and 1 S at 1.67 Å", "S": "2 O at 1.44 and 1.45 Å (116° apart), 1 N at 1.67 Å and 1 C at 1.80 Å"}, "lowest_mixture_of_other_formulas": [{"formula": "H2O", "space_group": "R-3", "share_of_atoms": 0.316, "formation_energy_eV_per_atom": -1.067, "structure_is_from": "the Materials Project"}, {"formula": "C", "share_of_atoms": 0.296}, {"formula": "CH4", "space_group": "I-43m", "share_of_atoms": 0.23, "formation_energy_eV_per_atom": -0.258, "structure_is_from": "the Materials Project"}, {"formula": "(NH4)2S", "space_group": "Fm-3m", "share_of_atoms": 0.109, "formation_energy_eV_per_atom": -0.377, "structure_is_from": "OQMD"}, {"formula": "(NH4)2S5", "space_group": "P2_1/c", "share_of_atoms": 0.049, "formation_energy_eV_per_atom": -0.3, "structure_is_from": "the Materials Project"}], "energy_above_that_mixture_meV_per_atom": 197}, "measured": ["Measured at 210 K: a = 7.697 Å, b = 6.995 Å, c = 12.285 Å and β = 98.14° (Wilke et al., Acta Crystallographica C, 2010; COD 2017910). The relaxed volume is 5.5% smaller. In the measured cell, the relaxed fractional coordinates put every atom but H within 0.10 Å of its measured place, and every H within 0.27 Å. A measured place of H is often rough, above all where it was found with X-rays, which hardly see H and put it too near the atom that it is bonded to."], "notes_on_the_results": {"notes": ["DFT reaches this structure both by itself and after a learned potential has taken the relaxation's first steps. No distortion of lower symmetry was looked for, except any that an order of spins or orbitals brings, so the crystal may be unstable against one.", "Its volume ends 5% smaller than in the measured structure from which it began. The calculation leaves out thermal and zero-point expansion.", "The strongest bonds, judged by their lengths, form separate C₁₃H₁₉O₄NS groups, and the shortest contact between those is H–H at 2.17 Å. Between atoms other than H it is C–O at 3.04 Å.", "No moments survive from a start with parallel spins.", "The band gap is direct, at the zone-boundary point k = (0.5, 0, 0). The valence bands are as high at the zone-boundary point k = (0.5, 0, −0.5), to within 0.01 eV. Here k is in the reciprocal axes of the conventional cell."]}, "run_times": {"relaxation_and_ground_state": ["The learned potential PET-MAD, first guess at the structure, which DFT may not use (76 atoms): 2.3 min on 4 vCPUs (AMD EPYC).", "r²SCAN+rVV10 single point, 2 runs (76 atoms, 18 k-points, spin-polarised): 14 to 22 s each on 16 vCPUs (AMD EPYC).", "r²SCAN+rVV10 relaxation, 3 runs (76 atoms): from 20 s (60 k-points, 2 steps) to 1.7 min (18 k-points, 14 steps) on 16 vCPUs, summing to 2.4 min.", "r²SCAN+rVV10 single point with band energies, 3 runs (76 atoms, 18 k-points): from 11 s (bands at 10 k-points) to 40 s (bands at 68 k-points) on 16 vCPUs (AMD EPYC), summing to 75 s.", "Together these used 77 vCPU-minutes."]}}